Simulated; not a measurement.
{"formula": "Cu2Cl3", "space_group": "Cc", "property": "band gap", "method": {"name": "HSE06, without phonons or spin–orbit coupling", "program": "dft", "known_error": "In our tests on 44 magnetic insulators of 3d metals, HSE06 missed the measured gap, mostly an edge of absorption, by 0.7 eV on average, and was usually too wide."}, "notes": ["The least direct gap is taken within one spin.", "Coordinates of k are in the reciprocal axes of the conventional cell.", "The remaining notes are on the crystal's structure and ground state.", "r²SCAN binds monovalent Cu in halides too weakly against divalent Cu and the metal, by 0.3 to 0.5 eV for each Cu atom in our tests against measurement. So it makes the real CuCl, CuBr and CuI unstable, and halides with less Cu too stable.", "Without a U, r²SCAN can turn an insulating oxide or halide with moments into a metal.", "r²SCAN can give a metal moments that are too large, or that the real one lacks, and can choose the wrong order."], "structure": {"cell": {"a": 6.509, "b": 11.19, "c": 6.438, "beta": 109.46}, "sites": [["Cu", "4a", 0, 0.08, 0], ["Cu", "4a", 0.0325, 0.2582, 0.5116], ["Cl", "4a", 0.1359, 0.084, 0.377], ["Cl", "4a", 0.139, 0.4158, 0.3674], ["Cl", "4a", 0.1564, 0.2405, 0.8849]], "relaxed_in": "r²SCAN", "starting_structure": "a calculated one from the Alexandria database"}, "values": {"band_gap_eV": 0.47, "gap_type": "indirect, but nearly direct", "valence_top_at": "zone-boundary point k = (0.5, 0.5, −0.5)", "conduction_bottom_at": "zone-boundary point k = (0.5, 0.5, 0)", "least_direct_gap_eV": 0.5, "least_direct_gap_at": "zone-boundary point k = (0.5, 0.5, 0)", "sizes_of_the_largest_moments_within_atomic_spheres_μB": {"Cu": 0.39, "Cl": 0.1}}, "ground_state": {"method": "r²SCAN", "program": "dft", "energy_above_hull_meV_per_atom": 27, "band_gap_eV": 0.0, "magnetic_order": "ferromagnetic"}, "notes_on_the_results": {"notes": ["Both edges belong to the minority spin."]}, "run_times": {"this_property": ["HSE06 single point with band energies, 2 runs (10 atoms, 80 k-points, spin-polarised): 64 s (bands at 10 k-points) and 79 s (bands at 8 k-points) on 16 vCPUs (AMD EPYC).", "PBEsol+U single point (10 atoms, 18 k-points, spin-polarised): 15 s on 4 vCPUs (Intel Xeon).", "HSE06 single point (10 atoms, 80 k-points, spin-polarised): 87 s on 16 vCPUs (AMD EPYC).", "Together these used 62 vCPU-minutes."]}}